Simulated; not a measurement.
{"formula": "KYTi2O6", "space_group": "C2/c", "property": "orbital make-up of the electronic states", "method": {"name": "r²SCAN, with Löwdin's projections of the states", "program": "our DFT code", "known_error": "In our tests on 61 crystals, our DFT code and VASP agreed within 0.05 eV on a centre and 1 point on a share nine times in ten, but another choice of orbitals often changes a share by 10 to 60% of itself, and typically moves a centre by 0.1 eV, or by 0.3 for an early metal's d and 0.7 for a metal's p."}, "notes": ["Our DFT code projects the states on free atoms' orbitals, made orthogonal by Löwdin's method, and our own script averages over energy, so counts and shares are approximate.", "A shell's centre is the mean energy of the middle 80% of its filled states, over all its element's atoms, and its marks are the means around their 10% and 90% points. Its count includes its share of the bonds, so a formally empty shell has one too.", "What a shell has below the lowest energy that is counted, as in the 2s bands of N, O and F, is left out, so its count can be short.", "Energies are from the valence-band top, and states are counted down to −12 eV, or −17 for K 3p. A shell may have gaps between its marks, so its centre is a mean and needn't be a level. Weight in a distant band can pull a mark far out, and the centre too.", "The shares of the highest filled and the lowest empty state are means over any states that are degenerate with them. Those within 0.3 eV can differ, since a flatter band nearby can outweigh that state.", "The rest of the states lies in shells that aren't named, such as most elements' outer s, or in no orbital, as between the atoms. Most metals' empty p shells aren't projected on, so their neighbours' counts and shares take in part of that weight.", "The d shell of Y is wide enough to take in part of the neighbours' states, so its weight in the filled states can be too high.", "The remaining notes are on the crystal's structure and ground state.", "In a wide-gap oxide of Ti, V, Nb, Ta, Mo or W, the gap in r²SCAN is typically 0 to 15% below the measured edge of absorption, by our tests."], "structure": {"cell": {"a": 10.625, "b": 9.902, "c": 6.022, "beta": 105.89}, "sites": [["K", "4e", 0, 0.1888, 0.25], ["Y", "4e", 0, 0.5965, 0.25], ["Ti", "8f", 0.2105, 0.0882, 0.7831], ["O", "8f", 0.1112, 0.422, 0.1293], ["O", "8f", 0.147, 0.2522, 0.7152], ["O", "8f", 0.1505, 0.0129, 0.0165]], "relaxed_in": "r²SCAN", "starting_structure": "a calculated one from the Alexandria database"}, "values": {"filled_shells": {"K 3p": {"electrons_per_atom": 6.0, "centre_eV": -10.86, "lower_mark_eV": -10.9, "upper_mark_eV": -10.8}, "Y 4d": {"electrons_per_atom": 1.2, "centre_eV": -2.12, "lower_mark_eV": -2.9, "upper_mark_eV": -0.8}, "Ti 3d": {"electrons_per_atom": 2.1, "centre_eV": -2.31, "lower_mark_eV": -3.0, "upper_mark_eV": -1.1}, "O 2p": {"electrons_per_atom": 4.9, "centre_eV": -1.59, "lower_mark_eV": -2.9, "upper_mark_eV": -0.3}}, "shares_within_0.3_eV_of_the_valence_band_top_percent": {"O 2p": 96, "Ti 3d": 1, "Y 4d": 1, "the rest": 2}, "shares_within_0.3_eV_of_the_conduction_band_bottom_percent": {"Ti 3d": 82, "O 2p": 11, "Y 4d": 4, "the rest": 3}, "shares_of_the_highest_filled_state_percent": {"O 2p": 97, "Ti 3d": 1, "the rest": 1}, "shares_of_the_lowest_empty_state_percent": {"Ti 3d": 83, "Y 4d": 7, "O 2p": 7, "the rest": 2}}, "ground_state": {"method": "r²SCAN", "program": "our DFT code", "energy_above_hull_meV_per_atom": 20, "magnetic_order": "none"}, "notes_on_the_results": {"notes": ["The highest energy at which K 3p holds most of the states is −10.78 eV, and the next band begins 7.70 eV above that."]}, "run_times": {"this_property": ["Our DFT code, r²SCAN single point with density of states (20 atoms, 80 k-points, 640-point k-mesh for the density of states): 57 s on 16 vCPUs (Intel Xeon)."]}}